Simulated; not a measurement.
{"formula": "Pd4Au4Zn", "space_group": "I4/mmm", "property": "orbital make-up of the electronic states", "method": {"name": "r²SCAN, with Löwdin's projections of the states", "program": "our DFT code", "known_error": "In our tests on 61 crystals, our DFT code and VASP agreed within 0.05 eV on a centre and 1 point on a share nine times in ten, but another choice of orbitals often changes a share by 10 to 60% of itself, and typically moves a centre by 0.1 eV, or by 0.3 for an early metal's d and 0.7 for a metal's p."}, "notes": ["Our DFT code projects the states on free atoms' orbitals, made orthogonal by Löwdin's method, and our own script averages over energy, so counts and shares are approximate.", "A shell's centre is the mean energy of the middle 80% of its filled states, over all its element's atoms, and its marks are the means around their 10% and 90% points. Its count includes its share of the bonds, so a formally empty shell has one too.", "In our tests against measurement (in arXiv:1505.05245 and arXiv:2007.11150), r²SCAN put the d states of Zn and Cd 1.6 to 3.2 eV too high.", "Energies are from the Fermi level, and states are counted down to −12 eV, or −17 for Zn 3d. A shell may have gaps between its marks, so its centre is a mean and needn't be a level. Weight in a distant band can pull a mark far out, and the centre too.", "Densities of states are of both spins, and are converged to about 5%, except beside narrow peaks and in dips. Those at the Fermi level are averaged over about 0.1 eV, so beside a steep edge they take in its tail.", "These states are calculated without spin–orbit coupling, which would split Au 5d."], "caution": "Some of these results are doubtful; see the notes after them.", "values": {"filled_shells": {"Pd 4d": {"electrons_per_atom": 9.4, "centre_eV": -2.18, "lower_mark_eV": -4.7, "upper_mark_eV": -0.7}, "Au 5d": {"electrons_per_atom": 9.7, "centre_eV": -4.27, "lower_mark_eV": -5.9, "upper_mark_eV": -1.8}, "Zn 3d": {"electrons_per_atom": 10.0, "centre_eV": -7.35, "lower_mark_eV": -7.5, "upper_mark_eV": -6.4}}, "states_at_the_fermi_level_per_eV_per_atom": 0.34, "mean_states_per_eV_per_atom_in_ranges_from_the_fermi_level": {"−1.5 to 0 eV": 1.33, "−0.3 to 0 eV": 0.52, "0 to 0.3 eV": 0.32, "0 to 1.5 eV": 0.27}, "shares_at_the_fermi_level_percent": {"Pd 4d": 46, "Au 5d": 14, "the rest": 40}, "states_at_the_fermi_level_per_eV_per_atom_of_its_element": {"Pd 4d": 0.36, "Au 5d": 0.11, "Zn 3d": 0.005}}, "structure": {"cell": {"a": 8.358, "c": 4.092}, "sites": [["Pd", "8i", 0.331, 0, 0], ["Au", "8h", 0.3341, 0.3341, 0], ["Zn", "2a", 0, 0, 0]], "relaxed_in": "r²SCAN", "starting_structure": "a calculated one from the Alexandria database"}, "ground_state": {"method": "r²SCAN", "program": "our DFT code", "energy_above_hull_meV_per_atom": 48, "magnetic_order": "none"}, "notes_on_the_results": {"notes": ["Within 1.5 eV of the Fermi level the density of states, per eV and atom and averaged over about 0.1 eV, is highest (2.06) at −1.40 eV. It stays above half of that from −2.63 to −0.43 eV, which reaches beyond those 1.5 eV. Within 1.5 eV of the Fermi level it is lowest (0.23) at +1.00 eV.", "The rest of the states lies in shells that aren't named, such as most elements' outer s, or in no orbital, as between the atoms. At the Fermi level it is so large that the named shells are a poor description. Most metals' empty p shells aren't projected on, so their neighbours' counts and shares take in part of that weight."]}, "run_times": {"this_property": ["Our DFT code, r²SCAN single point with density of states (9 atoms, 10×10×10 k-mesh, 18×18×18 k-mesh for the density of states): 34 s on 16 vCPUs (AMD EPYC)."]}}